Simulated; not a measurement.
{"formula": "K4HgAs2", "space_group": "R-3m", "property": "vacancy", "of": {"defect": "As vacancy", "charge": 0}, "method": {"name": "r²SCAN+rVV10 supercell, relaxed in a fixed cell", "program": "dft", "known_error": "In 25 pure metals the vacancy's energy was 0.3 eV from the measured one on average and up to 1.1 eV off, and five vacancies other than O's in compounds with a gap were 0.2 to 1.1 eV too low; no alloy or metallic compound was checked, and of magnetic compounds only two oxides, whose O vacancies were 0.3 and 0.9 eV too high."}, "notes": ["It is in a supercell of 63 atoms that repeats every 12.7 Å.", "In the compound the chemical potential of As is at most its element's, and wherever it is lower, the vacancy costs less by as much.", "This functional tends to spread electrons that may really be localised, with a distortion and a deep level, and no starting structure was made to localise a single one.", "Only the neutral defect was calculated, though in a crystal with a gap a charged one may cost less.", "The values leave out spin–orbit coupling.", "The remaining notes are on the crystal's structure and ground state.", "Without spin–orbit coupling, a narrow gap in r²SCAN+rVV10 of a compound of Sb, Te, Hg or Tl can be too wide as well as too narrow."], "values": {"formation_energy_with_its_atom_put_in_its_element_eV": 2.09, "the_same_with_no_atom_moved_eV": 2.44, "element_as": "grey As (space group R-3m)", "change_of_net_moment_muB": null}, "structure": {"cell": {"a": 5.7, "c": 27.749}, "sites": [["K", "6c", 0, 0, 0.2073], ["K", "6c", 0, 0, 0.3878], ["Hg", "3a", 0, 0, 0], ["As", "6c", 0, 0, 0.0894]], "relaxed_in": "r²SCAN+rVV10", "starting_structure": "a measured one from the Crystallography Open Database"}, "ground_state": {"method": "r²SCAN+rVV10", "program": "dft", "energy_above_hull_meV_per_atom": 0, "magnetic_order": "none"}, "notes_on_the_results": {"notes": ["Relaxing moves the nearest atom, Hg, by 0.72 Å inwards.", "It has no moment in this cell, where both spins share an odd number of electrons equally, though a lone vacancy would have at least one unpaired. A state with 0.5 μB lies 0.02 eV lower in this cell. It was set aside, since it lies higher once each has its estimated correction for band filling. That estimate is rough for such a vacancy, so its moment is unsure. The crystal's gap in r²SCAN+rVV10 is 1.07 eV, and the vacancy leaves 1.0 electrons in the conduction band or near it. Electrons or holes crowd the band of so small a cell, and an estimate of that, 0.36 eV, has been taken off the energy. Even so, the vacancy's energy can lie 0.5 eV from a lone one's.", "A learned potential (PET-OMat) gave DFT its first guess, and found no other low minimum by pushing the atoms around this vacancy. From the undistorted crystal, DFT reached the same energy."]}, "run_times": {"this_property": ["The learned potential PET-OMat, relaxations of a supercell with a vacancy (62 atoms, 1 defect position): 32 s on 16 vCPUs (Intel Xeon).", "r²SCAN+rVV10 relaxation in a fixed cell, 5 runs (4 k-points): from 48 s (62 atoms, 6 steps) to 3.8 min (62 atoms, spin-polarised, 8 steps) on 16 vCPUs (Intel Xeon), summing to 10 min.", "r²SCAN+rVV10 single point, 7 runs: from 39 s (62 atoms, 4 k-points) to 2.9 min (62 atoms, 4 k-points, spin-polarised) on 16 vCPUs (Intel Xeon), summing to 10 min.", "r²SCAN+rVV10 single point, 2 runs (7 atoms): 18 s (36 k-points) and 27 s (72 k-points) on 4 vCPUs (Intel Xeon).", "Together these used 5.6 vCPU-hours.", "Its runs, timed or not, include those on the perfect crystal, but not any shared ones behind its element's energy."]}}